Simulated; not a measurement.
{"formula": "Na2Al(OH)4Cl", "space_group": "P4/nmm", "property": "band gap", "method": {"name": "HSE06, without phonons or spin–orbit coupling, but for the values that name the coupling", "program": "dft"}, "structure": {"origin_choice": 2, "cell": {"a": 7.509, "c": 4.999}, "sites": [["Na", "4d", 0, 0, 0], ["Al", "2b", 0.75, 0.25, 0.5], ["O", "8i", 0.25, 0.5641, 0.2836], ["H", "8i", 0.25, 0.0424, 0.3926], ["Cl", "2c", 0.25, 0.25, 0.7355]], "relaxed_in": "r²SCAN", "starting_structure": "a calculated one from the Materials Project"}, "values": {"band_gap_eV": 6.48, "gap_type": "direct", "valence_top_at": "Γ", "conduction_bottom_at": "Γ", "least_direct_gap_eV": 6.48, "band_gap_with_spin_orbit_eV": 6.48}, "ground_state": {"method": "r²SCAN", "program": "dft", "energy_above_hull_meV_per_atom": 6, "band_gap_eV": 5.36, "magnetic_order": "none"}, "notes_on_the_results": {"notes": ["Spin–orbit coupling doesn't change the gap in r²SCAN on this structure, and so is taken not to change HSE06's."], "on_the_method": {"known_error": "In our tests on 19 crystals other than halides to which it gave over 6 eV, HSE06 missed the measured gap, mostly an edge of absorption, by 0.65 eV on average, and was usually too narrow."}}, "run_times": {"this_property": ["HSE06 single point (24 atoms, 16 k-points): 11 s on 16 vCPUs (AMD EPYC).", "r²SCAN+SOC single point with band energies (24 atoms, 45 k-points, with a search for the band edges over many further k-points): 10 s on 16 vCPUs (AMD EPYC).", "Together these used 5.6 vCPU-minutes.", "Of these, the runs added for a study of the band edges with spin–orbit coupling (methods run: r²SCAN+SOC) used 2.7 vCPU-minutes.", "A calculation may also rest on runs that weren't added for it."]}}